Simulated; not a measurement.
{"formula": "SrV13O18", "space_group": "P1", "property": "a calculation that gave no result", "of": {"calculation": "a slab", "settings": {"faces": 3, "most_electrons": 3000, "hybrid_electrons": 1200, "states": true, "thickness": 12, "hybrid": true}, "face": "(-1 1 1)", "cut": "3 of 3"}, "method": {"name": "a slab, for the crystal as relaxed in r²SCAN+U (U = 1 eV on V)", "program": "dft"}, "notes": ["The remaining notes are on the crystal's structure and ground state.", "In our tests on oxides, the gap in r²SCAN with a U missed measured ones by 0.5 eV on average, and was about as often too wide as too narrow.", "r²SCAN+U can choose the wrong magnetic order, or give one to a crystal that really has none.", "With a U, an order of the d orbitals can distort a crystal far more than it really does."], "structure": {"cell": {"a": 7.136, "b": 7.753, "c": 7.77, "alpha": 110.53, "beta": 107.2, "gamma": 108.67}, "sites": [["Sr", "1a", 0, 0, 0], ["V", "1a", 0.0537, 0.1978, 0.4991], ["V", "1a", 0.1024, 0.6746, 0.1858], ["V", "1a", 0.234, 0.6434, 0.584], ["V", "1a", 0.329, 0.5727, 0.943], ["V", "1a", 0.3662, 0.0501, 0.619], ["V", "1a", 0.4249, 0.5103, 0.3079], ["V", "1a", 0.4872, 0.9987, 0.989], ["V", "1a", 0.5568, 0.4887, 0.6765], ["V", "1a", 0.6064, 0.9557, 0.368], ["V", "1a", 0.6492, 0.4276, 0.052], ["V", "1a", 0.7453, 0.3729, 0.4178], ["V", "1a", 0.8635, 0.3087, 0.7937], ["V", "1a", 0.9244, 0.8115, 0.4909], ["O", "1a", 0.0399, 0.4603, 0.6765], ["O", "1a", 0.0878, 0.9371, 0.3538], ["O", "1a", 0.1522, 0.4205, 0.0463], ["O", "1a", 0.2012, 0.9016, 0.7418], ["O", "1a", 0.255, 0.3772, 0.4229], ["O", "1a", 0.3149, 0.828, 0.1012], ["O", "1a", 0.3624, 0.3302, 0.7753], ["O", "1a", 0.3889, 0.7817, 0.4429], ["O", "1a", 0.4591, 0.2623, 0.1531], ["O", "1a", 0.5135, 0.7357, 0.8428], ["O", "1a", 0.5809, 0.2197, 0.5377], ["O", "1a", 0.6148, 0.6808, 0.2202], ["O", "1a", 0.6596, 0.1625, 0.8771], ["O", "1a", 0.7246, 0.6392, 0.5692], ["O", "1a", 0.7694, 0.1123, 0.2525], ["O", "1a", 0.8339, 0.5682, 0.9308], ["O", "1a", 0.8835, 0.0635, 0.63], ["O", "1a", 0.9389, 0.5455, 0.3219]], "relaxed_in": "r²SCAN+U (U = 1 eV on V)", "starting_structure": "a calculated one from the Materials Project"}, "ground_state": {"method": "r²SCAN+U", "program": "dft", "energy_above_hull_meV_per_atom": 4, "magnetic_order": "antiferromagnetic"}, "notes_on_the_results": {"notes": ["The slab of (-1 1 1) gave no values. A run needed more time or memory than it was given.", "The remaining notes are on the crystal's structure and ground state.", "The crystal's relaxation began in space group R-3 with 32 atoms in the primitive cell, and didn't keep that symmetry."]}, "run_times": {"this_calculation": ["The learned potential PET-OMat, first guess at the structure, which DFT may not use (64 atoms): 11 s on 4 vCPUs (Intel Xeon).", "The learned potential PET-OMat, screening and relaxations of candidate slabs, 6 runs: from 10 s (at most 96 atoms) to 13 min (at most 200 atoms, 11 faces) on 16 vCPUs (AMD EPYC), summing to 25 min.", "r²SCAN+U single point, unfinished, 2 runs (320 atoms, spin-polarised, cell with vacuum): 5.9 h (28 k-points) and 6.5 h (8 k-points) on 32 vCPUs (Intel Xeon).", "r²SCAN+U single point, 5 runs (320 atoms, spin-polarised, cell with vacuum): from 36 min (8 k-points) to 3.1 h (9 k-points) on 32 vCPUs, summing to 11 h.", "r²SCAN+U single point, 3 runs (64 atoms, spin-polarised): from 3.3 min to 3.8 min (both of those: 64 k-points) on 16 vCPUs (AMD EPYC), summing to 11 min.", "r²SCAN+U single point, out of memory, 5 runs (320 atoms, spin-polarised, cell with vacuum): from 30 s (25 k-points) to 2.6 min (9 k-points) on 32 vCPUs (Intel Xeon), summing to 5.3 min.", "r²SCAN+U single point with band energies, 2 runs (64 atoms, bands at 1 k-point, spin-polarised): 45 s (12 k-points) and 97 s (32 k-points) on 16 vCPUs (AMD EPYC).", "HSE06 single point with band energies (64 atoms, 8 k-points, bands at 3 k-points, spin-polarised): 4.7 min on 32 vCPUs (AMD EPYC).", "Together these used 753 vCPU-hours."]}}